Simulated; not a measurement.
{"formula": "C14H22N2NiO4S4", "space_group": "P-1", "property": "band gap", "method": {"name": "HSE06, without phonons or spin–orbit coupling, but for the values that name the coupling", "program": "dft", "known_error": ""}, "notes": ["If this gap lies between the filled and the empty d levels of Ni, HSE06 may overstate it, since in pyrite it sets such levels over 1 eV farther apart than GW does (Zhang and Jiang, 2021, Front. Chem. 9, 747972).", "Coordinates of k are in the reciprocal axes of the conventional cell."], "values": {"band_gap_eV": 2.67, "gap_type": "indirect", "valence_top_at": "zone-boundary point k = (0.5, −0.5, 0.5)", "conduction_bottom_at": "zone-boundary point k = (0.5, 0, −0.5)", "least_direct_gap_eV": 2.72, "least_direct_gap_at": "zone-boundary point k = (0.5, 0, −0.5)", "band_gap_with_spin_orbit_eV": 2.66}, "structure": {"cell": {"a": 7.489, "b": 7.804, "c": 8.447, "alpha": 100.5, "beta": 97.98, "gamma": 104.64}, "sites": [["N", "2i", 0.3139, 0.2949, 0.7673], ["H", "2i", 0.0902, 0.0652, 0.7552], ["H", "2i", 0.1015, 0.1431, 0.5708], ["H", "2i", 0.1968, 0.8574, 0.5526], ["H", "2i", 0.2355, 0.3806, 0.8077], ["H", "2i", 0.3386, 0.3929, 0.5558], ["H", "2i", 0.3435, 0.7436, 0.2917], ["H", "2i", 0.3712, 0.959, 0.7309], ["H", "2i", 0.3559, 0.0652, 0.4003], ["H", "2i", 0.3647, 0.6804, 0.4799], ["H", "2i", 0.4005, 0.2829, 0.8688], ["H", "2i", 0.4794, 0.4879, 0.2707], ["Ni", "1a", 0, 0, 0], ["C", "2i", 0.0533, 0.6222, 0.8545], ["C", "2i", 0.1845, 0.1158, 0.6754], ["C", "2i", 0.2454, 0.7312, 0.9623], ["C", "2i", 0.2961, 0.9864, 0.6217], ["C", "2i", 0.4367, 0.0619, 0.5182], ["C", "2i", 0.4346, 0.3782, 0.6593], ["C", "2i", 0.4462, 0.7429, 0.397], ["O", "2i", 0.0318, 0.4644, 0.7828], ["O", "2i", 0.3707, 0.6553, 0.9735], ["S", "2i", 0.1197, 0.2685, 0.1585], ["S", "2i", 0.2705, 0.9524, 0.0576]], "relaxed_in": "r²SCAN+rVV10", "starting_structure": "a measured one from the Crystallography Open Database"}, "ground_state": {"method": "r²SCAN+rVV10", "program": "dft", "energy_above_hull_meV_per_atom": 131, "band_gap_eV": 1.34, "magnetic_order": "none"}, "notes_on_the_results": {"notes": ["The gap with spin–orbit coupling is HSE06's, less the 0.01 eV that the coupling takes from the gap in r²SCAN on this structure."]}, "run_times": {"this_property": ["HSE06 single point with band energies (47 atoms, 36 k-points, bands at 6 k-points): 53 s on 32 vCPUs (Intel Xeon).", "r²SCAN single point, 2 runs (47 atoms): 6 s (3×3×3 k-mesh) and 13 s (96 k-points) on 16 vCPUs (AMD EPYC).", "r²SCAN single point with band energies, 3 runs (47 atoms, 3×3×3 k-mesh): from 17 s (bands at 45 k-points) to 35 s (bands at 118 k-points) on 16 vCPUs (Intel Xeon), summing to 79 s.", "r²SCAN+SOC single point with band energies (47 atoms, 3×3×3 k-mesh, with a search for the band edges over many further k-points): 17 s on 16 vCPUs (AMD EPYC).", "Together these used 59 vCPU-minutes.", "Of these, the runs added for a study of the band edges with spin–orbit coupling (methods run: r²SCAN, r²SCAN+SOC) used 31 vCPU-minutes.", "A calculation may also rest on runs that weren't added for it."]}}